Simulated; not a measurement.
{"formula": "MgScAlO4", "space_group": "Imma", "property": "Bader charges", "method": {"name": "r²SCAN, with Bader's analysis of the density", "program": "our DFT code", "known_error": "In our tests on over 100 crystals, our DFT code's and VASP's mean charges of an element differed by 0.01 e in the median, and by about 0.3 e at most, in perchlorates, where our DFT code's match a calculation with all the electrons."}, "notes": ["Sites are numbered by element in the order of the structure's list, and are given only where an element's atoms differ by 0.05 e or more.", "A Bader charge is not an oxidation state: in a salt it's usually smaller, and in an alloy it also counts how the atoms share the space.", "Our own script averages the atoms' charges, and gives any maximum of the density on a bond between two like atoms of a non-metal or metalloid to those atoms.", "The remaining notes are on the crystal's structure and ground state.", "The gap in r²SCAN is typically 20 to 30% too narrow, by our tests."], "caution": "The crystal's structure or ground state is in some doubt; see the notes after the results.", "values": {"mean_charges_e": {"Mg": 1.75, "Sc": 2.07, "Al": 2.56, "O": -1.6}, "charges_of_unlike_sites_e": {"O1": -1.63, "O2": -1.56}, "mean_basin_volumes_Å3": {"Mg": 4.5, "Sc": 7.9, "Al": 3.8, "O": 14.3}}, "structure": {"cell": {"a": 5.868, "b": 5.998, "c": 8.345}, "sites": [["Mg", "4c", 0.25, 0.25, 0.25], ["Sc", "4a", 0, 0, 0], ["Al", "4e", 0, 0.25, 0.6284], ["O", "8h", 0, 0, 0.7498], ["O", "8i", 0.2498, 0.25, 1.0001]], "relaxed_in": "r²SCAN", "starting_structure": "a calculated one from the Alexandria database"}, "ground_state": {"method": "r²SCAN", "program": "our DFT code", "energy_above_hull_meV_per_atom": 78, "magnetic_order": "none"}, "notes_on_the_results": {"notes": ["The remaining notes are on the crystal's structure and ground state.", "Another structure of this formula, one from the Materials Project in space group R3m, lies 24 meV per atom below the crystal."]}, "run_times": {"this_property": ["Our DFT code, r²SCAN single point with Bader charges (14 atoms, 300 k-points): 16 s on 4 vCPUs (AMD EPYC)."]}}